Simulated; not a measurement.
{"series": "added HF, on fluorinated rutile GeO₂(110), with 5.6 terminal F and 5.6 bridging F per nm²", "what_changes": "the coverage", "about": "These values are gathered from the members' own records, and the series may have further members that aren't given here. A pair of members is compared in the methods that have both. The methods disagree on it if two put it in opposite orders, each by more than any stated margin, and it's otherwise too close to tell if one is within that margin. Signs are counted likewise. A percentage is null where the mean size is within the margin. Agreement between methods doesn't show that they're right.", "quantities": [{"quantity": "the mean energy of HF(g) → HF(surface, split or whole), in eV", "methods_and_checks": ["r²SCAN+rVV10, on the lowest structures that a search on learned potentials and DFT's relaxations found. A mean or a change counts from the starting surface. RPBE, rev-vdW-DF2 and HSE06 are single points on the r²SCAN+rVV10 structures and lattice, and of those only rev-vdW-DF2 has dispersion. The cell keeps the untreated lattice, so a modified layer can be strained. Energies have no zero-point, thermal or spin–orbit terms, and none is a barrier. These values haven't been checked against measurements."], "members": [{"member": "0.9 per nm², or 1/6 for each (1×1) cell of the unreconstructed face", "note": "The added atoms lie on the surface, and break none of its back bonds. Still whole: 1 of the 1 HF.", "r²SCAN+rVV10": -0.35, "RPBE": -0.02, "rev-vdW-DF2": -0.26, "HSE06": -0.18}, {"member": "1.9 per nm², or 1/3 for each (1×1) cell of the unreconstructed face", "note": "Back bonds broken in the cell: 7 (2 of them to the starting surface's bridging OH, NHₓ or F). Added atoms that lie beneath a neighbour, other than H on N, O or a halogen: 0. Atoms other than H, N, O, S and halogens that lie over 1.2 Å from the starting places that they best match: 1 Ge (up to 4.0 Å; 1 lifted by over 1.5 Å, and at most 3.1). Still whole: 0 of the 2 HF. New bonds among the surface's own atoms: 1 Ge–O.", "r²SCAN+rVV10": -0.51, "RPBE": -0.51, "rev-vdW-DF2": -0.5, "HSE06": -0.48}, {"member": "3.7 per nm², or 2/3 for each (1×1) cell of the unreconstructed face", "note": "Back bonds broken in the cell: 8 (2 of them to the starting surface's bridging OH, NHₓ or F). Added atoms that lie beneath a neighbour, other than H on N, O or a halogen: 0. Atoms other than H, N, O, S and halogens that lie over 1.2 Å from the starting places that they best match: 1 Ge (up to 4.1 Å; 1 lifted by over 1.5 Å, and at most 3.2). Still whole: 0 of the 4 HF. Formed, and still on the surface: 1 H₃O⁺.", "r²SCAN+rVV10": -0.81, "RPBE": -0.51, "rev-vdW-DF2": -0.71, "HSE06": -0.64}, {"member": "5.6 per nm², or 1 for each (1×1) cell of the unreconstructed face", "note": "Back bonds broken in the cell: 8 (2 of them to the starting surface's bridging OH, NHₓ or F). Added atoms that lie beneath a neighbour, other than H on N, O or a halogen: 1. Atoms other than H, N, O, S and halogens that lie over 1.2 Å from the starting places that they best match: 1 Ge (up to 4.7 Å; 1 lifted by over 1.5 Å, and at most 3.5). Still whole: 1 of the 6 HF. Formed, and still on the surface: 1 H₃O⁺.", "r²SCAN+rVV10": -0.83, "RPBE": -0.45, "rev-vdW-DF2": -0.69, "HSE06": -0.64}, {"member": "7.5 per nm², or 4/3 for each (1×1) cell of the unreconstructed face", "note": "Back bonds broken in the cell: 14 (4 of them to the starting surface's bridging OH, NHₓ or F). Added atoms that lie beneath a neighbour, other than H on N, O or a halogen: 0. Atoms other than H, N, O, S and halogens that lie over 1.2 Å from the starting places that they best match: 2 Ge (up to 4.6 Å; 2 lifted by over 1.5 Å, and at most 3.4). Still whole: 0 of the 8 HF. Formed, and still on the surface: 2 H₂O (2 bonded to an atom of the surface).", "r²SCAN+rVV10": -0.77, "RPBE": -0.35, "rev-vdW-DF2": -0.61, "HSE06": -0.57}], "agreement": {"margin": 0.03, "all methods": {"on_each_member's_sign": {"agree": 4, "disagree": 0, "too_close_to_tell": 1}, "on_each_pair's_order": {"agree": 6, "disagree": 2, "too_close_to_tell": 2}}, "RPBE against r²SCAN+rVV10": {"on_each_member's_sign": {"agree": 4, "disagree": 0, "too_close_to_tell": 1}, "on_each_pair's_order": {"agree": 6, "disagree": 2, "too_close_to_tell": 2}, "mean_difference": 0.286, "mean_absolute_difference_as_percent_of_the_mean_size": 43.7, "mean_absolute_difference_in_changes_between_members_as_percent_of_their_mean_size": 73.0}, "rev-vdW-DF2 against r²SCAN+rVV10": {"on_each_member's_sign": {"agree": 5, "disagree": 0}, "on_each_pair's_order": {"agree": 9, "disagree": 0, "too_close_to_tell": 1}, "mean_difference": 0.1, "mean_absolute_difference_as_percent_of_the_mean_size": 15.3, "mean_absolute_difference_in_changes_between_members_as_percent_of_their_mean_size": 27.8}, "HSE06 against r²SCAN+rVV10": {"on_each_member's_sign": {"agree": 5, "disagree": 0}, "on_each_pair's_order": {"agree": 9, "disagree": 0, "too_close_to_tell": 1}, "mean_difference": 0.152, "mean_absolute_difference_as_percent_of_the_mean_size": 23.2, "mean_absolute_difference_in_changes_between_members_as_percent_of_their_mean_size": 28.6}}}, {"quantity": "the rise of the vacuum level over the slab's inside, in eV", "methods_and_checks": [{"for": ["0.9 per nm², or 1/6 for each (1×1) cell of the unreconstructed face"], "about": "r²SCAN+rVV10, on the lowest structures that a search on learned potentials and DFT's relaxations found. A mean or a change counts from the starting surface. RPBE, rev-vdW-DF2 and HSE06 are single points on the r²SCAN+rVV10 structures and lattice, and of those only rev-vdW-DF2 has dispersion. The cell keeps the untreated lattice, so a modified layer can be strained. Energies have no zero-point, thermal or spin–orbit terms, and none is a barrier. These values haven't been checked against measurements."}, {"for": ["1.9 per nm², or 1/3 for each (1×1) cell of the unreconstructed face", "3.7 per nm², or 2/3 for each (1×1) cell of the unreconstructed face", "5.6 per nm², or 1 for each (1×1) cell of the unreconstructed face", "7.5 per nm², or 4/3 for each (1×1) cell of the unreconstructed face"], "about": "r²SCAN+rVV10, on the lowest structures that a search on learned potentials and DFT's relaxations found. A mean or a change counts from the starting surface. RPBE, rev-vdW-DF2 and HSE06 are single points on the r²SCAN+rVV10 structures and lattice, and of those only rev-vdW-DF2 has dispersion. The cell keeps the untreated lattice, so a modified layer can be strained. Energies have no zero-point, thermal or spin–orbit terms, and none is a barrier. These values haven't been checked against measurements. A rebuilt layer's shift of levels depends on the structure that its search ended in, which all the methods share. In 76 such layers a second search moved it by a mean 22% (0.24 eV) in r²SCAN+rVV10, and by up to 2 eV, with a change of sign. It moved 78 plain overlayers' shifts by a mean 4%, and seven of those by 0.05 to 0.5 eV."}], "members": [{"member": "0.9 per nm², or 1/6 for each (1×1) cell of the unreconstructed face", "r²SCAN+rVV10": 0.21, "RPBE": 0.21, "rev-vdW-DF2": 0.21, "HSE06": 0.22}, {"member": "1.9 per nm², or 1/3 for each (1×1) cell of the unreconstructed face", "r²SCAN+rVV10": -0.92, "RPBE": -0.89, "rev-vdW-DF2": -0.9, "HSE06": -0.93}, {"member": "3.7 per nm², or 2/3 for each (1×1) cell of the unreconstructed face", "r²SCAN+rVV10": -0.89, "RPBE": -0.87, "rev-vdW-DF2": -0.86, "HSE06": -0.9}, {"member": "5.6 per nm², or 1 for each (1×1) cell of the unreconstructed face", "r²SCAN+rVV10": -0.46, "RPBE": -0.45, "rev-vdW-DF2": -0.45, "HSE06": -0.46}, {"member": "7.5 per nm², or 4/3 for each (1×1) cell of the unreconstructed face", "r²SCAN+rVV10": -0.54, "RPBE": -0.52, "rev-vdW-DF2": -0.53, "HSE06": -0.55}], "agreement": {"margin": 0.03, "all methods": {"on_each_member's_sign": {"agree": 5, "disagree": 0}, "on_each_pair's_order": {"agree": 9, "disagree": 0, "too_close_to_tell": 1}}, "RPBE against r²SCAN+rVV10": {"on_each_member's_sign": {"agree": 5, "disagree": 0}, "on_each_pair's_order": {"agree": 9, "disagree": 0, "too_close_to_tell": 1}, "mean_difference": 0.016, "mean_absolute_difference_as_percent_of_the_mean_size": 2.6, "mean_absolute_difference_in_changes_between_members_as_percent_of_their_mean_size": 2.6}, "rev-vdW-DF2 against r²SCAN+rVV10": {"on_each_member's_sign": {"agree": 5, "disagree": 0}, "on_each_pair's_order": {"agree": 9, "disagree": 0, "too_close_to_tell": 1}, "mean_difference": 0.014, "mean_absolute_difference_as_percent_of_the_mean_size": 2.3, "mean_absolute_difference_in_changes_between_members_as_percent_of_their_mean_size": 2.6}, "HSE06 against r²SCAN+rVV10": {"on_each_member's_sign": {"agree": 5, "disagree": 0}, "on_each_pair's_order": {"agree": 9, "disagree": 0, "too_close_to_tell": 1}, "mean_difference": -0.004, "mean_absolute_difference_as_percent_of_the_mean_size": 1.3, "mean_absolute_difference_in_changes_between_members_as_percent_of_their_mean_size": 1.9}}}, {"quantity": "the energy to take off GeF₄(g), in eV", "methods_and_checks": ["r²SCAN+rVV10. Each value is one local removal from the lowest structure that a search found, with ligands from within 5 Å. What stays behind was only relaxed, so a value is an upper bound, and can jump by several eV between members with the atom that was within reach and how well its hole heals. All the methods share those structures, so their agreement doesn't make such a jump a trend in etching. None has been checked against a measurement. RPBE, rev-vdW-DF2 and HSE06 are single points on the r²SCAN+rVV10 structures and lattice, and of those only rev-vdW-DF2 has dispersion. The cell keeps the untreated lattice, so a modified layer can be strained. Energies have no zero-point, thermal or spin–orbit terms, and none is a barrier."], "members": [{"member": "0.9 per nm², or 1/6 for each (1×1) cell of the unreconstructed face", "note": "Bonds cut: 5 Ge–O, 2 Ge–F and 1 F–H. It had 1 of its 4 ligands, and took 3 from other atoms.", "r²SCAN+rVV10": 3.28, "RPBE": 0.3, "rev-vdW-DF2": 2.27, "HSE06": 2.16}, {"member": "1.9 per nm², or 1/3 for each (1×1) cell of the unreconstructed face", "note": "Bonds cut: 1 Ge–F and 1 Ge–O. It had 3 of its 4 ligands, and took 1 from other atoms.", "r²SCAN+rVV10": 2.2, "RPBE": 0.61, "rev-vdW-DF2": 1.72, "HSE06": 1.46}, {"member": "3.7 per nm², or 2/3 for each (1×1) cell of the unreconstructed face", "note": "Bonds cut: 2 Ge–F. It had 4 of its 4 ligands already. With the rest in its lowest known form it would be 0.71 eV in r²SCAN+rVV10.", "r²SCAN+rVV10": 1.01, "RPBE": -0.36, "rev-vdW-DF2": 0.62, "HSE06": 0.24}, {"member": "5.6 per nm², or 1 for each (1×1) cell of the unreconstructed face", "note": "Bonds cut: 3 Ge–F and 1 F–H. It had 4 of its 4 ligands, but by the net change it left 1 of those behind, and took 1 from other atoms.", "r²SCAN+rVV10": 0.69, "RPBE": -0.39, "rev-vdW-DF2": 0.39, "HSE06": 0.08}, {"member": "7.5 per nm², or 4/3 for each (1×1) cell of the unreconstructed face", "note": "Bonds cut: 1 Ge–O and 2 Ge–F. It had 4 of its 4 ligands already.", "r²SCAN+rVV10": 0.88, "RPBE": -0.56, "rev-vdW-DF2": 0.46, "HSE06": 0.11}], "agreement": {"margin": 0.03, "all methods": {"on_each_member's_sign": {"agree": 2, "disagree": 3}, "on_each_pair's_order": {"agree": 7, "disagree": 2, "too_close_to_tell": 1}}, "RPBE against r²SCAN+rVV10": {"on_each_member's_sign": {"agree": 2, "disagree": 3}, "on_each_pair's_order": {"agree": 7, "disagree": 2, "too_close_to_tell": 1}, "mean_difference": -1.69, "mean_absolute_difference_as_percent_of_the_mean_size": 105.0, "mean_absolute_difference_in_changes_between_members_as_percent_of_their_mean_size": 61.8}, "rev-vdW-DF2 against r²SCAN+rVV10": {"on_each_member's_sign": {"agree": 5, "disagree": 0}, "on_each_pair's_order": {"agree": 10, "disagree": 0}, "mean_difference": -0.52, "mean_absolute_difference_as_percent_of_the_mean_size": 32.3, "mean_absolute_difference_in_changes_between_members_as_percent_of_their_mean_size": 23.2}, "HSE06 against r²SCAN+rVV10": {"on_each_member's_sign": {"agree": 5, "disagree": 0}, "on_each_pair's_order": {"agree": 9, "disagree": 0, "too_close_to_tell": 1}, "mean_difference": -0.802, "mean_absolute_difference_as_percent_of_the_mean_size": 49.8, "mean_absolute_difference_in_changes_between_members_as_percent_of_their_mean_size": 16.2}}}, {"quantity": "the energy to take off H₂O(g), in eV", "methods_and_checks": ["r²SCAN+rVV10. Each value is one local removal from the lowest structure that a search found, with ligands from within 5 Å. What stays behind was only relaxed, so a value is an upper bound, and can jump by several eV between members with the atom that was within reach and how well its hole heals. All the methods share those structures, so their agreement doesn't make such a jump a trend in etching. None has been checked against a measurement. RPBE, rev-vdW-DF2 and HSE06 are single points on the r²SCAN+rVV10 structures and lattice, and of those only rev-vdW-DF2 has dispersion. The cell keeps the untreated lattice, so a modified layer can be strained. Energies have no zero-point, thermal or spin–orbit terms, and none is a barrier."], "members": [{"member": "1.9 per nm², or 1/3 for each (1×1) cell of the unreconstructed face", "note": "Bonds cut: 2 Ge–O and 1 O–H. It had 1 of its 2 ligands, and took 1 from other atoms. With the rest in its lowest known form it would be 1.06 eV in r²SCAN+rVV10.", "r²SCAN+rVV10": 1.52, "RPBE": 1.42, "rev-vdW-DF2": 1.51, "HSE06": 1.59}, {"member": "3.7 per nm², or 2/3 for each (1×1) cell of the unreconstructed face", "note": "Bonds cut: 1 O–H. It had 2 of its 2 ligands already. With the rest in its lowest known form it would be 1.61 eV in r²SCAN+rVV10.", "r²SCAN+rVV10": 2.16, "RPBE": 1.22, "rev-vdW-DF2": 1.89, "HSE06": 1.77}, {"member": "5.6 per nm², or 1 for each (1×1) cell of the unreconstructed face", "note": "Bonds cut: 1 O–H. It had 2 of its 2 ligands already.", "r²SCAN+rVV10": 1.77, "RPBE": 1.23, "rev-vdW-DF2": 1.63, "HSE06": 1.56}, {"member": "7.5 per nm², or 4/3 for each (1×1) cell of the unreconstructed face", "note": "Bonds cut: 1 Ge–O. It had 2 of its 2 ligands already.", "r²SCAN+rVV10": 1.81, "RPBE": 0.69, "rev-vdW-DF2": 1.48, "HSE06": 1.37}], "agreement": {"margin": 0.03, "all methods": {"on_each_member's_sign": {"agree": 4, "disagree": 0}, "on_each_pair's_order": {"agree": 1, "disagree": 4, "too_close_to_tell": 1}}, "RPBE against r²SCAN+rVV10": {"on_each_member's_sign": {"agree": 4, "disagree": 0}, "on_each_pair's_order": {"agree": 1, "disagree": 4, "too_close_to_tell": 1}, "mean_difference": -0.675, "mean_absolute_difference_as_percent_of_the_mean_size": 37.2, "mean_absolute_difference_in_changes_between_members_as_percent_of_their_mean_size": 176.5}, "rev-vdW-DF2 against r²SCAN+rVV10": {"on_each_member's_sign": {"agree": 4, "disagree": 0}, "on_each_pair's_order": {"agree": 4, "disagree": 1, "too_close_to_tell": 1}, "mean_difference": -0.188, "mean_absolute_difference_as_percent_of_the_mean_size": 10.3, "mean_absolute_difference_in_changes_between_members_as_percent_of_their_mean_size": 55.6}, "HSE06 against r²SCAN+rVV10": {"on_each_member's_sign": {"agree": 4, "disagree": 0}, "on_each_pair's_order": {"agree": 3, "disagree": 2, "too_close_to_tell": 1}, "mean_difference": -0.242, "mean_absolute_difference_as_percent_of_the_mean_size": 15.3, "mean_absolute_difference_in_changes_between_members_as_percent_of_their_mean_size": 87.2}}}]}